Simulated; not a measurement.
{"series": "Core levels after adsorption of BF3 on bare silicides and aluminides", "what_changes": "the compound", "about": "These values are gathered from the members' own records, and the series may have further members that aren't given here. A pair of members is compared in the methods that have both. The methods disagree on it if two put it in opposite orders, each by more than any stated margin, and it's otherwise too close to tell if one is within that margin. Signs are counted likewise. A percentage is null where the mean size is within the margin. Agreement between methods doesn't show that they're right.", "quantities": [{"quantity": "B 1s binding energy from the Fermi level, in eV", "methods_and_checks": ["Plane-wave PAW DFT in VASP 6.6.1, as the difference of total energies with and without a core hole, corrected on a surface for the hole's periodic images. Each functional takes the same structure, which r²SCAN+rVV10 in our DFT code relaxed, mostly from a learned potential's proposal. Each element's binding energies are tied to one measured line, so the functionals' agreement on their size shows little, and it's their changes between members that test them. The runs have a frozen core, and on our test molecules r²SCAN's 2p shifts of Al, Si, P and S were on average 6 to 7% larger than all-electron PySCF's, by up to 0.6 eV, and some metals' were off by as large a share or more. A small shift whose initial- and final-state parts nearly cancel can be off by a larger one. A member with unlike atoms of an element gives the sort that its note names. Unless the quantity names an element, that atom can be of another element from one member to the next, as the one that binds comes first. Outside metals each face has its own zero, its vacuum level, so a change of binding energy between faces includes that of their potentials, and spectra wouldn't show it as it stands. Members can differ in their site and coverage, and their own records have the known errors."], "members": [{"member": "bare C54-TiSi₂(001)", "note": "1s of B in BF3, bonded to 3 F, and to Si of the surface; its sort is unchecked against measurements", "r²SCAN": 192.45, "RPBE": 192.65, "PBEsol": 192.57}, {"member": "bare RuAl(110)", "note": "1s of B in BF3, bonded to 3 F, and to 2 Ru of the surface; its sort is unchecked against measurements", "r²SCAN": 192.78, "RPBE": 192.97, "PBEsol": 192.88}], "agreement": {"margin": 0.1, "all methods": {"on_each_member's_sign": {"agree": 2, "disagree": 0}, "on_each_pair's_order": {"agree": 1, "disagree": 0}}, "RPBE against r²SCAN": {"on_each_member's_sign": {"agree": 2, "disagree": 0}, "on_each_pair's_order": {"agree": 1, "disagree": 0}, "mean_difference": 0.195, "mean_absolute_difference_as_percent_of_the_mean_size": 0.1, "mean_absolute_difference_in_changes_between_members_as_percent_of_their_mean_size": 3.0}, "PBEsol against r²SCAN": {"on_each_member's_sign": {"agree": 2, "disagree": 0}, "on_each_pair's_order": {"agree": 1, "disagree": 0}, "mean_difference": 0.11, "mean_absolute_difference_as_percent_of_the_mean_size": 0.1, "mean_absolute_difference_in_changes_between_members_as_percent_of_their_mean_size": 6.1}}}, {"quantity": "shift from free BF3's B bonded to 3 F, in eV", "methods_and_checks": ["Plane-wave PAW DFT in VASP 6.6.1, as the difference of total energies with and without a core hole, corrected on a surface for the hole's periodic images. Each functional takes the same structure, which r²SCAN+rVV10 in our DFT code relaxed, mostly from a learned potential's proposal. Each element's binding energies are tied to one measured line, so the functionals' agreement on their size shows little, and it's their changes between members that test them. The runs have a frozen core, and on our test molecules r²SCAN's 2p shifts of Al, Si, P and S were on average 6 to 7% larger than all-electron PySCF's, by up to 0.6 eV, and some metals' were off by as large a share or more. A small shift whose initial- and final-state parts nearly cancel can be off by a larger one. A member with unlike atoms of an element gives the sort that its note names. Unless the quantity names an element, that atom can be of another element from one member to the next, as the one that binds comes first. Outside metals each face has its own zero, its vacuum level, so a change of binding energy between faces includes that of their potentials, and spectra wouldn't show it as it stands. Members can differ in their site and coverage, and their own records have the known errors."], "members": [{"member": "bare C54-TiSi₂(001)", "note": "1s of B in BF3, bonded to 3 F, and to Si of the surface; counted from free BF3's B bonded to 3 F; its sort is unchecked against measurements", "r²SCAN": -6.7, "RPBE": -6.46, "PBEsol": -6.33}, {"member": "bare RuAl(110)", "note": "1s of B in BF3, bonded to 3 F, and to 2 Ru of the surface; counted from free BF3's B bonded to 3 F; its sort is unchecked against measurements", "r²SCAN": -5.38, "RPBE": -5.22, "PBEsol": -5.07}], "agreement": {"margin": 0.1, "all methods": {"on_each_member's_sign": {"agree": 2, "disagree": 0}, "on_each_pair's_order": {"agree": 1, "disagree": 0}}, "RPBE against r²SCAN": {"on_each_member's_sign": {"agree": 2, "disagree": 0}, "on_each_pair's_order": {"agree": 1, "disagree": 0}, "mean_difference": 0.2, "mean_absolute_difference_as_percent_of_the_mean_size": 3.3, "mean_absolute_difference_in_changes_between_members_as_percent_of_their_mean_size": 6.1}, "PBEsol against r²SCAN": {"on_each_member's_sign": {"agree": 2, "disagree": 0}, "on_each_pair's_order": {"agree": 1, "disagree": 0}, "mean_difference": 0.34, "mean_absolute_difference_as_percent_of_the_mean_size": 5.6, "mean_absolute_difference_in_changes_between_members_as_percent_of_their_mean_size": 4.5}}}, {"quantity": "F 1s binding energy from the Fermi level, in eV", "methods_and_checks": ["Plane-wave PAW DFT in VASP 6.6.1, as the difference of total energies with and without a core hole, corrected on a surface for the hole's periodic images. Each functional takes the same structure, which r²SCAN+rVV10 in our DFT code relaxed, mostly from a learned potential's proposal. Each element's binding energies are tied to one measured line, so the functionals' agreement on their size shows little, and it's their changes between members that test them. The runs have a frozen core, and on our test molecules r²SCAN's 2p shifts of Al, Si, P and S were on average 6 to 7% larger than all-electron PySCF's, by up to 0.6 eV, and some metals' were off by as large a share or more. A small shift whose initial- and final-state parts nearly cancel can be off by a larger one. A member with unlike atoms of an element gives the sort that its note names. Unless the quantity names an element, that atom can be of another element from one member to the next, as the one that binds comes first. Outside metals each face has its own zero, its vacuum level, so a change of binding energy between faces includes that of their potentials, and spectra wouldn't show it as it stands. Members can differ in their site and coverage, and their own records have the known errors."], "members": [{"member": "bare C54-TiSi₂(001)", "note": "1s of F in BF3, bonded to B, and to Ti of the surface; its sort is unchecked against measurements", "r²SCAN": 686.17, "RPBE": 686.05, "PBEsol": 686.17}, {"member": "bare RuAl(110)", "note": "1s of F in BF3, bonded to B, and to Al of the surface; its sort is unchecked against measurements", "r²SCAN": 685.88, "RPBE": 685.79, "PBEsol": 685.88}], "agreement": {"margin": 0.1, "all methods": {"on_each_member's_sign": {"agree": 2, "disagree": 0}, "on_each_pair's_order": {"agree": 1, "disagree": 0}}, "RPBE against r²SCAN": {"on_each_member's_sign": {"agree": 2, "disagree": 0}, "on_each_pair's_order": {"agree": 1, "disagree": 0}, "mean_difference": -0.105, "mean_absolute_difference_as_percent_of_the_mean_size": 0.0, "mean_absolute_difference_in_changes_between_members_as_percent_of_their_mean_size": 10.3}, "PBEsol against r²SCAN": {"on_each_member's_sign": {"agree": 2, "disagree": 0}, "on_each_pair's_order": {"agree": 1, "disagree": 0}, "mean_difference": 0.0, "mean_absolute_difference_as_percent_of_the_mean_size": 0.0, "mean_absolute_difference_in_changes_between_members_as_percent_of_their_mean_size": 0.0}}}, {"quantity": "shift from free BF3's F bonded to B, in eV", "methods_and_checks": ["Plane-wave PAW DFT in VASP 6.6.1, as the difference of total energies with and without a core hole, corrected on a surface for the hole's periodic images. Each functional takes the same structure, which r²SCAN+rVV10 in our DFT code relaxed, mostly from a learned potential's proposal. Each element's binding energies are tied to one measured line, so the functionals' agreement on their size shows little, and it's their changes between members that test them. The runs have a frozen core, and on our test molecules r²SCAN's 2p shifts of Al, Si, P and S were on average 6 to 7% larger than all-electron PySCF's, by up to 0.6 eV, and some metals' were off by as large a share or more. A small shift whose initial- and final-state parts nearly cancel can be off by a larger one. A member with unlike atoms of an element gives the sort that its note names. Unless the quantity names an element, that atom can be of another element from one member to the next, as the one that binds comes first. Outside metals each face has its own zero, its vacuum level, so a change of binding energy between faces includes that of their potentials, and spectra wouldn't show it as it stands. Members can differ in their site and coverage, and their own records have the known errors."], "members": [{"member": "bare C54-TiSi₂(001)", "note": "1s of F in BF3, bonded to B, and to Ti of the surface; counted from free BF3's F bonded to B; its sort is unchecked against measurements", "r²SCAN": -4.87, "RPBE": -4.91, "PBEsol": -4.77}, {"member": "bare RuAl(110)", "note": "1s of F in BF3, bonded to B, and to Al of the surface; counted from free BF3's F bonded to B; its sort is unchecked against measurements", "r²SCAN": -4.18, "RPBE": -4.25, "PBEsol": -4.11}], "agreement": {"margin": 0.1, "all methods": {"on_each_member's_sign": {"agree": 2, "disagree": 0}, "on_each_pair's_order": {"agree": 1, "disagree": 0}}, "RPBE against r²SCAN": {"on_each_member's_sign": {"agree": 2, "disagree": 0}, "on_each_pair's_order": {"agree": 1, "disagree": 0}, "mean_difference": -0.055, "mean_absolute_difference_as_percent_of_the_mean_size": 1.2, "mean_absolute_difference_in_changes_between_members_as_percent_of_their_mean_size": 4.3}, "PBEsol against r²SCAN": {"on_each_member's_sign": {"agree": 2, "disagree": 0}, "on_each_pair's_order": {"agree": 1, "disagree": 0}, "mean_difference": 0.085, "mean_absolute_difference_as_percent_of_the_mean_size": 1.9, "mean_absolute_difference_in_changes_between_members_as_percent_of_their_mean_size": 4.3}}}, {"quantity": "shift from the substrate's own line, of a surface atom that the species has changed, in eV", "methods_and_checks": ["Plane-wave PAW DFT in VASP 6.6.1, as the difference of total energies with and without a core hole, corrected on a surface for the hole's periodic images. Each functional takes the same structure, which r²SCAN+rVV10 in our DFT code relaxed, mostly from a learned potential's proposal. Each element's binding energies are tied to one measured line, so the functionals' agreement on their size shows little, and it's their changes between members that test them. The runs have a frozen core, and on our test molecules r²SCAN's 2p shifts of Al, Si, P and S were on average 6 to 7% larger than all-electron PySCF's, by up to 0.6 eV, and some metals' were off by as large a share or more. A small shift whose initial- and final-state parts nearly cancel can be off by a larger one. A member with unlike atoms of an element gives the sort that its note names. Unless the quantity names an element, that atom can be of another element from one member to the next, as the one that binds comes first. Outside metals each face has its own zero, its vacuum level, so a change of binding energy between faces includes that of their potentials, and spectra wouldn't show it as it stands. Members can differ in their site and coverage, and their own records have the known errors."], "members": [{"member": "bare C54-TiSi₂(001)", "note": "2p3/2 of surface Ti bonded to 8 Si, and to F of the species; its sort is unchecked against measurements", "r²SCAN": 0.78, "RPBE": 0.72, "PBEsol": 0.72}, {"member": "bare RuAl(110)", "note": "3d5/2 of surface Ru bonded to 6 Al and 4 Ru, and to F and B of the species; its sort is unchecked against measurements", "r²SCAN": 0.03, "RPBE": 0.01, "PBEsol": 0.03}], "agreement": {"margin": 0.1, "all methods": {"on_each_member's_sign": {"agree": 1, "disagree": 0, "too_close_to_tell": 1}, "on_each_pair's_order": {"agree": 1, "disagree": 0}}, "RPBE against r²SCAN": {"on_each_member's_sign": {"agree": 1, "disagree": 0, "too_close_to_tell": 1}, "on_each_pair's_order": {"agree": 1, "disagree": 0}, "mean_difference": -0.04, "mean_absolute_difference_as_percent_of_the_mean_size": 9.9, "mean_absolute_difference_in_changes_between_members_as_percent_of_their_mean_size": 5.3}, "PBEsol against r²SCAN": {"on_each_member's_sign": {"agree": 1, "disagree": 0, "too_close_to_tell": 1}, "on_each_pair's_order": {"agree": 1, "disagree": 0}, "mean_difference": -0.03, "mean_absolute_difference_as_percent_of_the_mean_size": 7.4, "mean_absolute_difference_in_changes_between_members_as_percent_of_their_mean_size": 8.0}}}]}